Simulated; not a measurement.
{"formula": "CsBePO4", "space_group": "Pnma", "property": "lattice thermal conductivity", "of": {"temperature_K": 300}, "method": {"name": "the phonons' Boltzmann equation by relaxation times, with three-phonon and isotope scattering, and wave-like tunnelling between branches, on forces from r²SCAN", "program": "The DFT code and phono3py 4.13, with our own scripts for the force constants", "known_error": "In our tests near 300 K, some in PBEsol, crystals that were too anharmonic for this method or had imaginary modes came out at 0.3 to 4 times the measured value."}, "notes": ["An element's sites are numbered in the order in which the structure lists them.", "The remaining notes are on the crystal's structure and ground state.", "The gap in r²SCAN is typically 20 to 30% too narrow, by our tests."], "caution": "Some of these results are doubtful; see the notes after them.", "structure": {"cell": {"a": 8.682, "b": 5.152, "c": 8.885}, "sites": [["Cs", "4c", 0.0069, 0.25, 0.1992], ["Be", "4c", 0.3243, 0.25, 0.911], ["P", "4c", 0.1841, 0.25, 0.583], ["O", "4c", 0.0093, 0.25, 0.5972], ["O", "4c", 0.2572, 0.25, 0.7394], ["O", "8d", 0.2394, 0.0077, 0.4973]], "relaxed_in": "r²SCAN", "starting_structure": "a measured one from the Crystallography Open Database"}, "values": {"conductivity_W_per_m_K": null}, "ground_state": {"method": "r²SCAN", "program": "dft", "energy_above_hull_meV_per_atom": 0, "magnetic_order": "none"}, "notes_on_the_results": {"notes": ["The conductivity isn't settled, since the fitted force constants give imaginary phonons, among them one of 13i cm⁻¹ at Γ, with 98% of its kinetic energy on O (59% on O3 and 39% on O2), so the crystal may be unstable at 0 K in this method, though the error from the fit or the k-points can be as large in a soft mode.", "With the imaginary modes simply left out, phono3py gives 1.7 W/(m K) at 300 K, as a mean over directions, with principal values from 0.76 to 2.3. That is by relaxation times and tunnelling, and without four-phonon scattering. It may be far off, and counts as no value. In our test in DFT, five real crystals with modes of up to 110i cm⁻¹ came out at 0.3 to 1.9 times their measured conductivities.", "Its harmonic spectrum, by frozen waves, leaves it unsettled whether any mode is imaginary. The lowest came out at 13i cm⁻¹ at Γ."]}, "run_times": {"this_property": ["Drawing of randomly displaced supercells: 3 s on 4 vCPUs (AMD EPYC).", "r²SCAN single point, 54 runs: from 7 s (84 atoms, 3 k-points) to 26 s (140 atoms, 4 k-points) on 16 vCPUs (AMD EPYC), summing to 12 min.", "r²SCAN DFPT permittivity and Born charges with their ground state (28 atoms, 24 k-points, further k-points of its own for the field's response): 17 s on 16 vCPUs (AMD EPYC).", "phono3py, harmonic phonons, after a fit of force constants to given forces (28 atoms, 225 q-points): 1.8 min on 16 vCPUs (AMD EPYC).", "phono3py, phonon Boltzmann transport by relaxation times with three-phonon scattering, after a fit of force constants to given forces (28 atoms, 225 q-points): 3.8 min on 16 vCPUs (Intel Xeon).", "Together these used 4.7 vCPU-hours."]}}